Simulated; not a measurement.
{"formula": "BaIn2Sn2", "space_group": "I4/mmm", "property": "Bader charges", "method": {"name": "r²SCAN, with Bader's analysis of the density", "program": "our DFT code", "known_error": "In our tests on over 100 crystals, our DFT code's and VASP's mean charges of an element differed by 0.01 e in the median, and by about 0.3 e at most, in perchlorates, where our DFT code's match a calculation with all the electrons."}, "notes": ["A Bader charge is not an oxidation state: in a salt it's usually smaller, and in an alloy it also counts how the atoms share the space.", "Our own script averages the atoms' charges, and gives any maximum of the density on a bond between two like atoms of a non-metal or metalloid to those atoms.", "Electrons between the atoms, as in an electride, count as an atom's unless the density has a maximum there.", "The values leave out spin–orbit coupling.", "The remaining notes are on the crystal's structure and ground state.", "r²SCAN puts grey tin, the reference for Sn, about 0.1 eV per atom too far below white tin, the metal (against the real difference in Mehl et al., arXiv:2010.07168). So a metal's formation energy can be about 0.1 eV too high for each Sn atom, as our fit to measured intermetallics also finds, with a wide scatter. That changes its energy above the hull only where elemental Sn is a competing phase."], "structure": {"cell": {"a": 5.316, "c": 11.125}, "sites": [["Ba", "2a", 0, 0, 0], ["In", "4e", 0, 0, 0.3735], ["Sn", "4d", 0, 0.5, 0.25]], "relaxed_in": "r²SCAN", "starting_structure": "a calculated one from the Open Quantum Materials Database"}, "values": {"mean_charges_e": {"Ba": 1.32, "In": -0.15, "Sn": -0.5}, "mean_basin_volumes_Å3": {"Ba": 30.7, "In": 29.1, "Sn": 34.2}}, "ground_state": {"method": "r²SCAN", "program": "our DFT code", "energy_above_hull_meV_per_atom": 16, "magnetic_order": "none"}, "run_times": {"this_property": ["Our DFT code, r²SCAN single point with Bader charges (5 atoms, 600 k-points): 12 s on 4 vCPUs (AMD EPYC)."]}}